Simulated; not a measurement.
{"material": "amorphous SiO₂/largely crystalline HfO₂ with an oxide layer of Sm, at 10.9×10¹⁴ cations/cm²", "family": "thinner and thicker dipole layers between amorphous silica and largely crystalline hafnia", "design": {"dopant": "Sm", "codopant": null, "share": 50, "cations": 12}, "added_cations_1e14_per_cm2": {"Sm": 10.88}, "method": "Learned potentials made this structure. NEP89 quenched the two films, and PET-MAD relaxed them, and then, with every mass set to 25 u, melted the middle of the stack at 5000 K, held it at 3200 K for 4.5 ps, cooled it to 1400 K in 9 ps and then to 100 K, and relaxed it. r²SCAN in our DFT code at 500 eV (PAW, Γ point, dipole correction) then relaxed it for up to 12 steps, towards 0.12 eV/Å. Atoms tagged 0 stayed where the potentials put them, and those tagged 2 moved as one body. The undoped stacks' and crystalline oxides' values were calculated beforehand in our DFT code, with the same PAW files. A threshold shift is the vacuum step of a blank, which is the same stack with a layer of HfO₂, less this stack's. The learned potential is poor for open 4f shells, so it melted Y in place of Sm, and only the DFT relaxation tells the two apart. There Sm is trivalent, with its 4f electrons held in the core, so their levels are left out of the gap. The blank's layer has as many cations as this one. What HSE06 adds to the blank is taken from a blank with eight. No cell was tested for whether bonds still join the silica to the hafnia.", "check_against_measurements": "At this dose the method failed its check. With La, Al and Y, mean shifts from the blank were 0.37 V off, where predicting no shift gives 0.29, though the three came out in the measured order. From the stack with no layer, which wasn't the check's zero, they were 0.20 V off. The measured values were interpolated or scaled from other doses, and the other elements and quantities are unchecked at this one. No measured shift was compared for Sm.", "limits": "There is no silicon channel, gate metal or fixed charge, and the layer was put at the interface by hand. The potentials have no explicit long-range electrostatics. PET-MAD's energies favour large dipoles more than r²SCAN's do, so it probably exaggerates differences between layers. The slab's free faces can set its gap. The melt's height is fixed by an assumed volume for each oxide, which the added thickness mostly repeats.", "note": "This is one small glass. Its step scatters from glass to glass by 0.6 to 1.2 V, depending on the layer, so only the mean of many is a prediction. A state's shares are as our DFT code divides it among the atoms, and another division would give other shares.", "caution": "Some of these results are doubtful; see the notes after them.", "zero_of_the_shifts": "The blank only adds HfO₂ to HfO₂, which should shift nothing, yet its vacuum step lies 0.41 ± 0.05 V from that of the stack with no layer, for an unknown cause. So the zero of these shifts is unsure by about that much, and those from the blank were mostly more negative than the measured ones.", "threshold_shift_of_all_cells_V": {"mean": -0.687, "standard_error": 0.083, "cells": 125, "mean_from_the_stack_with_no_layer": -0.275}, "r2SCAN": {"vacuum_step_hafnia_less_silica_eV": -1.319, "slab_gap_eV": 4.348, "highest_filled_state_shares": {"Si": 0.0, "O": 0.94, "Hf": 0.03, "Sm": 0.02}, "lowest_empty_state_shares": {"Si": 0.0, "O": 0.4, "Hf": 0.6, "Sm": 0.0}, "threshold_shift_V": -0.134, "largest_force_left_eV_per_angstrom": 0.228, "dopants": {"Sm": {"effective_coordination_number": 5.77, "oxygen_bond_angstrom": 2.355, "share_of_its_oxygens_on_Si": 0.3, "share_of_its_oxygens_on_Hf": 0.58}}, "Si_O_Si_bridges": 43, "oxygens_on_one_Si": 10, "O_O_bonds": 0}, "structure_from_the_learned_potentials": {"cell_angstrom": [10.5, 10.5, 31.0], "elements": "Si O O O O Si O Si O O O O O O O O Si O O O O Si Si O Si Si Si Si O O O O O O O O O Si O O O Si Si O O O Si O Si Si Si Si O O Si O O O O O O O Si Si O O Si Si O Si O O O O O O O Hf O O O O O O Hf Hf Hf Hf Hf Hf Hf O O Hf Hf Hf Hf Hf Hf Hf Hf Hf Hf O O O O O Hf O O O Hf O O Hf O O O O O O O O O O O O O Hf O O Hf O O O O O Hf O O O O O O O Sm Sm O O O Sm O Sm O Sm O Sm O Sm O Sm Sm O Sm O O Sm O Sm O O O O", "tags": "000001100110010111111111100010001000000110111110011101001001010011111110221112121112121112222121111112212212211121221112221222122211222211122112111111111111111111111111111111", "positions_angstrom": [[9.438, 1.567, 7.43], [3.667, 6.087, 7.589], [10.252, 8.343, 5.809], [7.912, 2.169, 7.583], [0.241, 3.894, 8.711], [3.623, 5.415, 13.073], [4.732, 5.045, 14.151], [0.986, 3.529, 7.338], [6.335, 0.138, 7.344], [10.234, 3.95, 13.304], [4.492, 1.561, 11.545], [3.45, 8.221, 9.112], [4.907, 9.695, 5.452], [1.455, 2.401, 10.702], [9.073, 8.654, 8.309], [3.64, 1.573, 16.18], [2.045, 3.904, 11.031], [7.079, 1.811, 11.641], [0.933, 5.097, 10.782], [2.929, 1.35, 13.719], [5.615, 2.121, 13.794], [7.988, 7.549, 12.28], [7.143, 2.226, 13.216], [1.172, 2.481, 15.384], [10.131, 4.928, 9.799], [6.342, 1.71, 7.699], [2.511, 9.424, 8.522], [1.383, 8.343, 6.013], [2.564, 6.421, 13.757], [2.467, 2.821, 7.46], [5.47, 8.047, 7.393], [5.261, 2.635, 6.883], [8.742, 6.129, 12.765], [9.355, 0.16, 6.649], [1.267, 4.969, 6.663], [10.402, 2.577, 6.574], [9.43, 6.233, 9.049], [3.481, 10.419, 5.864], [10.253, 1.352, 8.824], [1.849, 10.428, 9.607], [5.279, 6.209, 9.425], [2.72, 5.62, 6.343], [4.673, 5.081, 10.431], [9.021, 4.308, 10.841], [5.888, 1.753, 9.254], [6.645, 7.52, 13.145], [2.326, 1.344, 15.244], [7.583, 8.795, 6.064], [6.082, 9.27, 6.529], [5.763, 2.248, 10.768], [4.451, 1.108, 13.144], [9.161, 7.724, 9.619], [2.229, 6.995, 5.579], [10.32, 0.326, 11.235], [9.071, 9.065, 6.72], [2.196, 9.582, 5.294], [1.079, 9.119, 12.771], [1.453, 8.596, 7.619], [3.56, 4.339, 5.676], [7.875, 7.608, 10.635], [3.37, 10.364, 7.504], [10.378, 8.282, 10.529], [4.518, 7.212, 8.402], [3.714, 2.834, 6.363], [8.953, 8.837, 12.642], [7.615, 3.857, 13.156], [10.331, 9.294, 11.827], [9.017, 4.525, 12.466], [4.84, 10.097, 13.506], [0.735, 1.039, 10.096], [5.723, 3.886, 10.744], [3.457, 1.497, 5.433], [0.34, 9.89, 23.68], [3.844, 2.116, 23.888], [9.046, 0.785, 21.869], [5.213, 4.127, 19.298], [7.596, 3.532, 19.934], [7.343, 0.644, 25.268], [5.621, 3.732, 21.904], [7.339, 9.889, 23.681], [7.201, 8.869, 19.77], [6.677, 6.173, 20.486], [2.73, 3.906, 19.252], [5.591, 7.05, 25.699], [7.449, 4.74, 21.632], [3.842, 0.642, 25.267], [9.113, 2.168, 20.405], [7.386, 10.023, 21.549], [0.281, 4.786, 21.542], [2.091, 8.481, 24.164], [9.092, 3.234, 24.184], [9.09, 4.608, 25.653], [2.093, 1.794, 25.704], [6.601, 5.382, 18.372], [5.592, 8.48, 24.164], [0.277, 10.134, 21.577], [1.869, 2.188, 19.957], [5.866, 2.221, 20.042], [5.408, 7.744, 20.202], [2.172, 7.823, 20.189], [3.812, 4.386, 20.94], [7.341, 5.9, 25.278], [3.841, 5.901, 25.278], [5.728, 8.682, 22.008], [9.091, 7.049, 25.699], [5.59, 9.855, 25.631], [6.122, 4.458, 16.693], [2.089, 4.608, 25.653], [5.593, 3.232, 24.185], [3.763, 6.472, 20.678], [4.026, 8.441, 15.792], [2.344, 0.894, 18.524], [0.341, 5.9, 25.277], [0.15, 3.451, 20.028], [3.84, 4.64, 23.699], [0.342, 0.644, 25.267], [3.874, 2.16, 20.685], [4.341, 5.969, 11.739], [1.789, 0.963, 21.627], [0.34, 4.642, 23.697], [5.591, 4.608, 25.652], [7.342, 4.642, 23.698], [2.083, 3.8, 21.913], [0.342, 2.119, 23.888], [9.094, 9.853, 25.632], [2.09, 7.05, 25.697], [5.91, 0.879, 21.604], [3.842, 7.364, 23.882], [0.34, 7.363, 23.88], [9.092, 8.479, 24.164], [9.084, 5.926, 21.62], [9.088, 3.428, 22.073], [2.093, 3.232, 24.184], [9.092, 1.792, 25.706], [7.341, 7.363, 23.881], [7.344, 2.118, 23.889], [2.053, 8.806, 21.972], [7.617, 0.908, 19.669], [7.822, 10.182, 17.985], [5.594, 1.793, 25.706], [2.093, 9.855, 25.632], [0.883, 6.306, 20.396], [9.058, 8.735, 21.964], [3.837, 9.889, 23.679], [2.206, 8.285, 18.198], [3.294, 4.281, 10.03], [3.223, 6.798, 16.962], [2.131, 8.515, 14.431], [2.631, 4.137, 12.573], [0.394, 8.901, 19.97], [2.774, 4.791, 16.412], [3.828, 0.08, 21.634], [0.034, 0.9, 19.735], [9.497, 2.493, 15.547], [8.495, 6.036, 18.42], [6.008, 8.838, 14.853], [9.228, 8.744, 17.848], [0.611, 10.091, 17.919], [8.176, 1.516, 14.186], [9.139, 7.448, 20.031], [9.199, 0.907, 17.168], [1.174, 4.882, 14.838], [6.723, 5.399, 14.649], [4.007, 9.185, 19.856], [9.341, 6.792, 16.536], [1.727, 10.388, 15.784], [5.255, 6.883, 18.273], [4.112, 3.369, 17.363], [9.564, 4.684, 15.835], [4.062, 10.297, 17.518], [5.24, 1.484, 18.358], [0.984, 7.095, 15.776], [7.376, 7.139, 15.731], [6.299, 9.9, 16.814]]}, "structure_after_r2SCAN": {"cell_angstrom": [10.5, 10.5, 31.0], "elements": "Si O O O O Si O Si O O O O O O O O Si O O O O Si Si O Si Si Si Si O O O O O O O O O Si O O O Si Si O O O Si O Si Si Si Si O O Si O O O O O O O Si Si O O Si Si O Si O O O O O O O Hf O O O O O O Hf Hf Hf Hf Hf Hf Hf O O Hf Hf Hf Hf Hf Hf Hf Hf Hf Hf O O O O O Hf O O O Hf O O Hf O O O O O O O O O O O O O Hf O O Hf O O O O O Hf O O O O O O O Sm Sm O O O Sm O Sm O Sm O Sm O Sm O Sm Sm O Sm O O Sm O Sm O O O O", "tags": "000001100110010111111111100010001000000110111110011101001001010011111110221112121112121112222121111112212212211121221112221222122211222211122112111111111111111111111111111111", "positions_angstrom": [[9.438, 1.567, 7.43], [3.667, 6.087, 7.589], [10.252, 8.343, 5.809], [7.912, 2.169, 7.583], [0.241, 3.894, 8.711], [3.813, 5.518, 13.025], [4.908, 4.998, 14.05], [0.986, 3.529, 7.338], [6.335, 0.138, 7.344], [10.314, 4.091, 13.241], [4.526, 1.704, 11.48], [3.45, 8.221, 9.112], [4.907, 9.695, 5.452], [1.492, 2.459, 10.697], [9.073, 8.654, 8.309], [3.892, 2.035, 16.013], [2.099, 3.975, 11.024], [7.146, 1.864, 11.586], [0.976, 5.15, 10.732], [2.966, 1.598, 13.63], [5.715, 2.002, 13.75], [7.938, 7.635, 12.198], [7.231, 2.207, 13.173], [1.307, 2.811, 15.361], [10.158, 4.944, 9.782], [6.342, 1.71, 7.699], [2.511, 9.424, 8.522], [1.383, 8.343, 6.013], [2.887, 6.678, 13.663], [2.467, 2.821, 7.46], [5.47, 8.047, 7.393], [5.261, 2.635, 6.883], [8.658, 6.184, 12.683], [9.355, 0.16, 6.649], [1.267, 4.969, 6.663], [10.402, 2.577, 6.574], [9.43, 6.233, 9.049], [3.481, 10.419, 5.864], [10.253, 1.352, 8.824], [1.858, 10.444, 9.608], [5.354, 6.211, 9.349], [2.72, 5.62, 6.343], [4.757, 5.108, 10.374], [9.054, 4.316, 10.827], [5.896, 1.751, 9.242], [6.615, 7.663, 13.084], [2.518, 1.739, 15.204], [7.583, 8.795, 6.064], [6.082, 9.27, 6.529], [5.834, 2.319, 10.72], [4.437, 1.214, 13.039], [9.169, 7.729, 9.605], [2.229, 6.995, 5.579], [10.333, 0.386, 11.229], [9.071, 9.065, 6.72], [2.196, 9.582, 5.294], [0.986, 9.162, 12.819], [1.453, 8.596, 7.619], [3.56, 4.339, 5.676], [7.843, 7.658, 10.567], [3.37, 10.364, 7.504], [10.36, 8.304, 10.542], [4.518, 7.212, 8.402], [3.714, 2.834, 6.363], [8.88, 8.93, 12.577], [7.743, 3.828, 13.226], [10.299, 9.353, 11.813], [9.047, 4.59, 12.431], [4.604, 10.14, 13.335], [0.761, 1.085, 10.087], [5.843, 3.945, 10.672], [3.457, 1.497, 5.433], [0.647, 10.727, 23.69], [4.151, 2.954, 23.898], [9.367, 1.583, 21.889], [5.495, 4.819, 19.299], [7.884, 4.277, 19.938], [7.65, 1.481, 25.279], [5.912, 4.54, 21.935], [7.646, 10.727, 23.692], [7.433, 9.65, 19.771], [6.994, 6.926, 20.481], [2.99, 4.759, 19.254], [5.898, 7.888, 25.71], [7.746, 5.49, 21.639], [4.149, 1.48, 25.277], [9.416, 2.942, 20.41], [7.692, 10.822, 21.555], [0.581, 5.571, 21.553], [2.398, 9.318, 24.174], [9.399, 4.072, 24.194], [9.397, 5.446, 25.663], [2.4, 2.631, 25.714], [6.821, 6.088, 18.36], [5.899, 9.318, 24.174], [0.579, 10.938, 21.577], [2.14, 3.001, 19.919], [6.182, 2.946, 19.999], [5.698, 8.474, 20.226], [2.457, 8.604, 20.198], [4.117, 5.155, 20.947], [7.648, 6.738, 25.289], [4.148, 6.738, 25.288], [6.02, 9.494, 22.01], [9.398, 7.887, 25.709], [5.897, 10.692, 25.641], [6.258, 5.105, 16.73], [2.396, 5.446, 25.663], [5.899, 4.07, 24.195], [4.044, 7.237, 20.704], [4.39, 8.804, 15.802], [2.671, 1.807, 18.423], [0.648, 6.737, 25.287], [0.43, 4.261, 20.031], [4.146, 5.478, 23.709], [0.649, 1.481, 25.277], [4.173, 2.966, 20.608], [4.498, 6.028, 11.662], [2.056, 1.794, 21.6], [0.647, 5.479, 23.708], [5.898, 5.446, 25.663], [7.649, 5.48, 23.708], [2.392, 4.6, 21.933], [0.649, 2.956, 23.899], [9.401, 10.69, 25.642], [2.397, 7.887, 25.708], [6.255, 1.721, 21.63], [4.148, 8.202, 23.892], [0.647, 8.201, 23.891], [9.399, 9.317, 24.174], [9.382, 6.684, 21.656], [9.393, 4.209, 22.083], [2.4, 4.07, 24.194], [9.399, 2.63, 25.716], [7.648, 8.201, 23.891], [7.65, 2.956, 23.9], [2.331, 9.603, 21.98], [7.962, 1.639, 19.703], [7.968, 10.888, 17.991], [5.901, 2.63, 25.716], [2.399, 10.693, 25.643], [1.177, 7.084, 20.403], [9.352, 9.548, 21.972], [4.144, 10.726, 23.689], [2.483, 8.991, 18.196], [3.364, 4.31, 10.025], [3.348, 7.244, 17.02], [2.634, 8.943, 14.178], [2.685, 4.324, 12.548], [0.699, 9.71, 19.955], [2.889, 5.182, 16.353], [4.136, 0.865, 21.597], [0.343, 1.715, 19.71], [9.557, 2.912, 15.282], [8.737, 6.676, 18.369], [6.349, 9.366, 14.762], [9.399, 9.453, 17.815], [0.809, 10.853, 17.859], [8.247, 1.422, 14.104], [9.403, 8.194, 19.993], [9.33, 1.574, 17.136], [1.343, 5.3, 14.767], [6.92, 5.759, 14.607], [4.269, 9.881, 19.837], [9.587, 7.396, 16.446], [2.045, 10.767, 15.788], [5.552, 7.621, 18.322], [4.295, 3.821, 17.348], [9.559, 5.215, 15.634], [4.289, 10.723, 17.468], [5.644, 1.991, 18.384], [1.343, 7.516, 15.752], [7.566, 7.653, 15.634], [6.532, 10.449, 16.765]]}, "notes_on_the_results": {"known_limit": "Where our DFT code holds a lanthanide's 4f shell in the core, it uses pslibrary's PAW files with an added f projector. That projector was set by agreement with VASP, so a repeat in VASP isn't wholly independent. "}, "run_times": ["melt and quench of 2 cells with the learned potential PET-MAD, 64 runs (174 atoms): 2,109 to 6,602 s each on 4 vCPUs (AMD EPYC, Intel Xeon).", "r²SCAN relaxation in our DFT code, 126 runs (174 atoms): 210 to 1,578 s each on 16 vCPUs (AMD EPYC, Intel Xeon).", "HSE06 single point in our DFT code, 4 runs (174 atoms): 785 to 1,140 s each on 16 vCPUs (AMD EPYC, Intel Xeon)."]}